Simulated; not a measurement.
{"formula": "C44H28LiN4", "space_group": "P-1", "property": "electric field gradients and quadrupole couplings", "method": {"name": "r²SCAN+rVV10", "program": "dft", "known_error": "In our tests on 74 crystals, none a known magnet or with a U, 83 quadrupole couplings lay typically 10% from the measured ones, but small ones can be far off, and in four salts with nearly degenerate d orbitals Fe's Mössbauer splittings were mostly 1.6 to 3 times too large."}, "notes": ["The gradients are for atoms at rest. Vzz is the tensor's principal value of largest size. A coupling is the size of eQVzz/h, for the isotope's tabulated quadrupole moment Q (Stone, IAEA, INDC(NDS)-0833, 2021). A site's number counts its element's sites in the structure's order.", "The gradients are those of the magnetic state, whose order, uneven filling of the orbitals or slight distortion can give a site a gradient or an asymmetry that the structure's symmetry forbids. Where it makes a site's atoms differ, the largest is given. An NQR line leaves out the hyperfine field of that order, which would split it.", "Our tests had no ²H, and no ¹⁴N in a molecule. Where water or a CH₃, NH₃ or NH₄ group turns, a measured coupling is an average, and can be far smaller.", "The remaining notes are on the crystal's structure and ground state.", "r²SCAN+rVV10 can choose the wrong magnetic order, or give one to a crystal that really has none."], "caution": "The crystal's structure or ground state is in some doubt; see the notes after the results.", "values": {"sites": {"Li": {"Vzz_1e21_V_per_m2": 0.44, "asymmetry": 0.12, "isotope": "7Li", "quadrupole_coupling_size_MHz": 0.43, "highest_NQR_line_MHz": 0.215}, "C1": {"Vzz_1e21_V_per_m2": 1.89, "asymmetry": 0.75}, "C2": {"Vzz_1e21_V_per_m2": 2.97, "asymmetry": 0.2}, "C3": {"Vzz_1e21_V_per_m2": 3.14, "asymmetry": 0.04}, "C4": {"Vzz_1e21_V_per_m2": 2.74, "asymmetry": 0.23}, "C5": {"Vzz_1e21_V_per_m2": 2.44, "asymmetry": 0.51}, "C6": {"Vzz_1e21_V_per_m2": 3.0, "asymmetry": 0.11}, "C7": {"Vzz_1e21_V_per_m2": 3.24, "asymmetry": 0.15}, "C8": {"Vzz_1e21_V_per_m2": 2.92, "asymmetry": 0.18}, "C9": {"Vzz_1e21_V_per_m2": 3.0, "asymmetry": 0.14}, "C10": {"Vzz_1e21_V_per_m2": 2.46, "asymmetry": 0.47}, "C11": {"Vzz_1e21_V_per_m2": 1.92, "asymmetry": 0.76}, "C12": {"Vzz_1e21_V_per_m2": 1.88, "asymmetry": 0.78}, "C13": {"Vzz_1e21_V_per_m2": 2.59, "asymmetry": 0.45}, "C14": {"Vzz_1e21_V_per_m2": 2.78, "asymmetry": 0.21}, "C15": {"Vzz_1e21_V_per_m2": 2.49, "asymmetry": 0.48}, "C16": {"Vzz_1e21_V_per_m2": 3.12, "asymmetry": 0.09}, "C17": {"Vzz_1e21_V_per_m2": 2.61, "asymmetry": 0.43}, "C18": {"Vzz_1e21_V_per_m2": 1.95, "asymmetry": 0.76}, "C19": {"Vzz_1e21_V_per_m2": 2.88, "asymmetry": 0.19}, "C20": {"Vzz_1e21_V_per_m2": 3.37, "asymmetry": 0.14}, "C21": {"Vzz_1e21_V_per_m2": 2.31, "asymmetry": 0.55}, "C22": {"Vzz_1e21_V_per_m2": 3.07, "asymmetry": 0.09}, "N1": {"Vzz_1e21_V_per_m2": -7.27, "asymmetry": 0.23, "Vzz_axis": "at 53° to its shortest bond (to C)", "isotope": "14N", "quadrupole_coupling_size_MHz": 3.59, "highest_NQR_line_MHz": 2.9}, "N2": {"Vzz_1e21_V_per_m2": -7.29, "asymmetry": 0.24, "Vzz_axis": "at 53° to its shortest bond (to C)", "isotope": "14N", "quadrupole_coupling_size_MHz": 3.61, "highest_NQR_line_MHz": 2.92}, "H1": {"Vzz_1e21_V_per_m2": 2.87, "asymmetry": 0.07, "isotope": "2H", "quadrupole_coupling_size_MHz": 0.199, "highest_NQR_line_MHz": 0.152}, "H2": {"Vzz_1e21_V_per_m2": 2.85, "asymmetry": 0.06, "isotope": "2H", "quadrupole_coupling_size_MHz": 0.197, "highest_NQR_line_MHz": 0.151}, "H3": {"Vzz_1e21_V_per_m2": 2.91, "asymmetry": 0.06, "isotope": "2H", "quadrupole_coupling_size_MHz": 0.201, "highest_NQR_line_MHz": 0.154}, "H4": {"Vzz_1e21_V_per_m2": 2.97, "asymmetry": 0.05, "isotope": "2H", "quadrupole_coupling_size_MHz": 0.206, "highest_NQR_line_MHz": 0.157}, "H5": {"Vzz_1e21_V_per_m2": 2.88, "asymmetry": 0.06, "isotope": "2H", "quadrupole_coupling_size_MHz": 0.199, "highest_NQR_line_MHz": 0.153}, "H6": {"Vzz_1e21_V_per_m2": 2.85, "asymmetry": 0.06, "isotope": "2H", "quadrupole_coupling_size_MHz": 0.197, "highest_NQR_line_MHz": 0.151}, "H7": {"Vzz_1e21_V_per_m2": 2.85, "asymmetry": 0.05, "isotope": "2H", "quadrupole_coupling_size_MHz": 0.197, "highest_NQR_line_MHz": 0.15}, "H8": {"Vzz_1e21_V_per_m2": 3.0, "asymmetry": 0.06, "isotope": "2H", "quadrupole_coupling_size_MHz": 0.208, "highest_NQR_line_MHz": 0.159}, "H9": {"Vzz_1e21_V_per_m2": 2.85, "asymmetry": 0.05, "isotope": "2H", "quadrupole_coupling_size_MHz": 0.197, "highest_NQR_line_MHz": 0.15}, "H10": {"Vzz_1e21_V_per_m2": 3.01, "asymmetry": 0.05, "isotope": "2H", "quadrupole_coupling_size_MHz": 0.208, "highest_NQR_line_MHz": 0.159}, "H11": {"Vzz_1e21_V_per_m2": 3.0, "asymmetry": 0.05, "isotope": "2H", "quadrupole_coupling_size_MHz": 0.207, "highest_NQR_line_MHz": 0.158}, "H12": {"Vzz_1e21_V_per_m2": 2.88, "asymmetry": 0.06, "isotope": "2H", "quadrupole_coupling_size_MHz": 0.199, "highest_NQR_line_MHz": 0.152}, "H13": {"Vzz_1e21_V_per_m2": 2.87, "asymmetry": 0.06, "isotope": "2H", "quadrupole_coupling_size_MHz": 0.198, "highest_NQR_line_MHz": 0.152}, "H14": {"Vzz_1e21_V_per_m2": 2.82, "asymmetry": 0.06, "isotope": "2H", "quadrupole_coupling_size_MHz": 0.195, "highest_NQR_line_MHz": 0.149}}}, "structure": {"cell": {"a": 6.365, "b": 10.177, "c": 11.978, "alpha": 93.4, "beta": 100.02, "gamma": 101.08}, "sites": [["Li", "1a", 0, 0, 0], ["C", "2i", 0.0326, 0.9153, 0.7536], ["C", "2i", 0.0072, 0.5866, 0.1934], ["C", "2i", 0.0298, 0.7256, 0.2057], ["C", "2i", 0.1202, 0.3209, 0.4288], ["C", "2i", 0.1529, 0.9555, 0.6652], ["C", "2i", 0.1576, 0.5298, 0.1459], ["C", "2i", 0.174, 0.173, 0.267], ["C", "2i", 0.1909, 0.3892, 0.5367], ["C", "2i", 0.2015, 0.8079, 0.1702], ["C", "2i", 0.2507, 0.2447, 0.3822], ["C", "2i", 0.3196, 0.0635, 0.8358], ["C", "2i", 0.3136, 0.1968, 0.1872], ["C", "2i", 0.3328, 0.0478, 0.7167], ["C", "2i", 0.3292, 0.612, 0.1105], ["C", "2i", 0.3531, 0.7523, 0.1217], ["C", "2i", 0.3937, 0.3836, 0.5996], ["C", "2i", 0.3963, 0.7168, 0.8877], ["C", "2i", 0.4409, 0.191, 0.0304], ["C", "2i", 0.4535, 0.2384, 0.4471], ["C", "2i", 0.4634, 0.1616, 0.9167], ["C", "2i", 0.4768, 0.7116, 0.7902], ["C", "2i", 0.4752, 0.6918, 0.4457], ["N", "2i", 0.1368, 0.9819, 0.8561], ["N", "2i", 0.268, 0.1387, 0.078], ["H", "2i", 0.0371, 0.6739, 0.6209], ["H", "2i", 0.0861, 0.2298, 0.7566], ["H", "2i", 0.1277, 0.477, 0.7792], ["H", "2i", 0.1036, 0.9222, 0.5756], ["H", "2i", 0.0867, 0.4468, 0.5716], ["H", "2i", 0.1432, 0.4215, 0.1367], ["H", "2i", 0.2185, 0.9161, 0.1787], ["H", "2i", 0.2405, 0.6657, 0.9025], ["H", "2i", 0.3176, 0.697, 0.3963], ["H", "2i", 0.4018, 0.6521, 0.7108], ["H", "2i", 0.4562, 0.1031, 0.6765], ["H", "2i", 0.4507, 0.4369, 0.6837], ["H", "2i", 0.4485, 0.5678, 0.0753], ["H", "2i", 0.4465, 0.8229, 0.5871]], "relaxed_in": "r²SCAN+rVV10", "starting_structure": "a measured one from the Crystallography Open Database"}, "ground_state": {"method": "r²SCAN+rVV10", "program": "dft", "energy_above_hull_meV_per_atom": 206, "magnetic_order": "ferromagnetic", "kind_of_order_is_decided_in_this_method": false}, "notes_on_the_results": {"notes": ["By Löwdin's projections, N1's p orbital along the axis of Vzz holds 1.57 electrons, and the two across it 1.20 each on average; N2's p orbital along the axis of Vzz holds 1.57 electrons, and the two across it 1.20 each on average. These counts move charge from anions to cations, so they compare only between sites with like neighbours, and to about 0.03 electron. In our tests such counts followed large changes of a gradient, but not always those of about 10%.", "The remaining notes are on the crystal's structure and ground state.", "Its volume ends 5% smaller than in the measured structure from which it began. The calculation leaves out thermal and zero-point expansion.", "The magnetic order is undecided, since no order with opposed spins was tried.", "Where a spin is spread over several atoms, as here, the gap in r²SCAN+rVV10 was typically about half of HSE06's in our tests."]}, "run_times": {"this_property": ["r²SCAN+rVV10 single point with electric field gradients (77 atoms, 60 k-points, spin-polarised): 2.6 min on 16 vCPUs (Intel Xeon).", "r²SCAN+rVV10 single point (77 atoms, 60 k-points, spin-polarised): 3.8 min on 16 vCPUs (Intel Xeon).", "Together these used 1.7 vCPU-hours."]}}